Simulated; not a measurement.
{"formula": "RbFe(SO4)2", "space_group": "P-3", "property": "orbital make-up of the electronic states", "method": {"name": "r²SCAN+U (U = 2.5 eV on Fe), with Löwdin's projections of the states", "program": "our DFT code", "known_error": "In our tests on eleven compounds of Cr to Ni, VASP's U, which acts on other orbitals than our DFT code's, gave the d states 1 to 9 points more of the valence edge, in one made the lowest empty state another band's, and moved the d states' centre up by up to 0.4 eV and the anion's p down by up to 0.6 in the five where those were compared, while another choice of orbitals often changes a share by 10 to 60% of itself."}, "notes": ["Our DFT code projects the states on free atoms' orbitals, made orthogonal by Löwdin's method, and our own script averages over energy, so counts and shares are approximate.", "A shell's centre is the mean energy of the middle 80% of its filled states, over all its element's atoms, and its marks are the means around their 10% and 90% points. Its count includes its share of the bonds, so a formally empty shell has one too.", "What a shell has below the lowest energy that is counted, as in the 2s bands of N, O and F, is left out, so its count can be short.", "Energies are from the valence-band top, and states are counted down to −12 eV, or −17 for Rb 4p. A shell may have gaps between its marks, so its centre is a mean and needn't be a level. Weight in a distant band can pull a mark far out, and the centre too.", "The U lowers the filled states of the shell that it acts on and raises the empty ones, so these figures depend on its size.", "The shares of the highest filled and the lowest empty state are means over any states that are degenerate with them. Those within 0.3 eV can differ, since a flatter band nearby can outweigh that state.", "The rest of the states lies in shells that aren't named, such as most elements' outer s, or in no orbital, as between the atoms. Most metals' empty p shells aren't projected on, so their neighbours' counts and shares take in part of that weight.", "These states are calculated without spin–orbit coupling, which would split Rb 4p.", "The remaining notes are on the crystal's structure and ground state.", "In our tests on oxides, the gap in r²SCAN with a U missed measured ones by 0.5 eV on average, and was about as often too wide as too narrow.", "r²SCAN+U can choose the wrong magnetic order, or give one to a crystal that really has none."], "values": {"filled_shells": {"Rb 4p": {"electrons_per_atom": 6.0, "centre_eV": -7.87, "lower_mark_eV": -8.0, "upper_mark_eV": -7.5}, "Fe 3d": {"electrons_per_atom": 5.6, "centre_eV": -5.83, "lower_mark_eV": -8.2, "upper_mark_eV": -2.0}, "S 3p": {"electrons_per_atom": 1.2, "centre_eV": -6.03, "lower_mark_eV": -7.7, "upper_mark_eV": -3.1}, "O 2p": {"electrons_per_atom": 4.9, "centre_eV": -2.81, "lower_mark_eV": -7.3, "upper_mark_eV": -0.3}}, "shares_within_0.3_eV_of_the_valence_band_top_percent": {"O 2p": 96, "Fe 3d": 3, "the rest": 1}, "shares_within_0.3_eV_of_the_conduction_band_bottom_percent": {"Fe 3d": 90, "O 2p": 9, "S 3p": 1, "the rest": 1}, "shares_of_the_highest_filled_state_percent": {"O 2p": 95, "Fe 3d": 4, "the rest": 1}, "shares_of_the_lowest_empty_state_percent": {"Fe 3d": 93, "O 2p": 5, "S 3p": 1, "the rest": 1}}, "structure": {"cell": {"a": 4.871, "c": 8.328}, "sites": [["Rb", "1a", 0, 0, 0], ["Fe", "1b", 0, 0, 0.5], ["S", "2d", "1/3", "2/3", 0.2964], ["O", "2d", "1/3", "2/3", 0.1222], ["O", "6g", 0.0703, 0.36, 0.3569]], "relaxed_in": "r²SCAN+U (U = 2.5 eV on Fe)", "starting_structure": "a calculated one from the Materials Cloud three-dimensional crystals database, as copied in the data set Massive Atomic Diversity"}, "ground_state": {"method": "r²SCAN+U", "program": "our DFT code", "energy_above_hull_meV_per_atom": 0, "magnetic_order": "antiferromagnetic"}, "notes_on_the_results": {"notes": ["The highest energy at which Rb 4p holds most of the states is −7.77 eV, with no empty range between that and the next filled states."]}, "run_times": {"this_property": ["Our DFT code, r²SCAN+U single point with density of states (24 atoms, 45 k-points, 588-point k-mesh for the density of states, spin-polarised): 1.7 min on 16 vCPUs (AMD EPYC)."]}}